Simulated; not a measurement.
{"material": "amorphous Ge₃₃Se₅₃Te₁₄", "nominal_atomic_percent": {"Ge": 33.0, "Se": 53.0, "Te": 14.0}, "how_its_cells_were_made": "A learned potential (a NEP) cooled 6 melts of about 100 atoms (starting temperature 1200 K) at 0.7 K/ps, under 0.3 GPa, and another, PET-MAD, annealed them. VASP, in r²SCAN+rVV10 without spin, then relaxed each glass's atoms and volume at 0 K. The melts were cooled under a load, which was chosen to bring six trial glasses near their measured densities. So fast a quench leaves more disorder than a real glass has, and the composition may really crystallise or unmix.", "cell": "Number 3 of 6. One cell's values scatter about the glass's.", "atoms_in_the_cell": {"Ge": 33, "Se": 53, "Te": 14}, "structure": {"method": "A learned potential's quench, last relaxed in r²SCAN+rVV10 by our DFT code.", "cubic_cell_side_angstrom": 14.55, "positions_angstrom": {"Ge": [[14.24, 13.46, 10.04], [7.32, 0.43, 4.42], [2.09, 8.91, 8.86], [11.2, 3.89, 13.54], [1.25, 1.11, 1.34], [1.84, 0.53, 11.57], [11.84, 3.28, 4.14], [8.59, 5.52, 13.11], [13.64, 2.33, 1.78], [2.54, 7.09, 12.06], [8.03, 14.24, 10.66], [2.38, 2.86, 10.79], [4.26, 2.41, 13.83], [2.36, 12.34, 3.83], [7.55, 11.49, 4.11], [5.8, 3.15, 6.26], [8.35, 4.1, 3.98], [5.75, 11.75, 11.7], [7.4, 8.7, 6.84], [10.94, 7.87, 7.06], [12.1, 4.93, 7.57], [3.04, 13.96, 13.51], [0.05, 6.21, 9.88], [8.89, 2.52, 11.26], [1.28, 0.85, 5.17], [4.13, 9.33, 3.37], [5.09, 6.0, 13.5], [14.0, 12.92, 6.39], [5.47, 6.12, 4.34], [9.81, 11.86, 12.64], [0.66, 9.96, 1.94], [13.19, 9.9, 9.09], [12.0, 10.53, 14.51]], "Se": [[4.69, 2.27, 11.52], [13.1, 7.95, 10.41], [14.36, 10.17, 14.24], [13.66, 4.17, 9.2], [4.82, 0.37, 0.29], [13.27, 14.47, 8.2], [6.27, 13.27, 3.19], [3.7, 7.03, 3.05], [7.32, 5.94, 2.91], [2.09, 9.28, 11.22], [0.64, 5.71, 12.14], [2.07, 13.35, 9.86], [4.85, 3.71, 8.33], [14.04, 0.23, 11.99], [7.84, 2.08, 2.79], [2.67, 1.32, 3.25], [7.97, 0.87, 12.72], [13.36, 3.87, 14.5], [4.48, 3.98, 4.5], [8.49, 1.47, 9.16], [9.88, 12.77, 10.47], [11.19, 10.11, 7.82], [3.06, 10.24, 5.27], [5.5, 7.25, 6.44], [11.24, 2.52, 11.6], [7.78, 4.61, 11.07], [11.46, 1.63, 2.42], [1.26, 13.45, 0.52], [3.01, 10.39, 1.55], [14.5, 11.6, 3.43], [5.95, 13.31, 9.95], [10.45, 5.09, 3.58], [7.11, 7.26, 13.74], [2.03, 13.41, 6.24], [1.92, 2.74, 14.21], [13.65, 0.21, 4.67], [13.29, 11.45, 10.87], [9.19, 8.01, 5.45], [5.52, 4.12, 0.33], [1.95, 6.56, 8.49], [3.3, 7.37, 14.28], [7.99, 3.99, 6.31], [3.75, 11.72, 13.0], [9.26, 14.11, 5.55], [10.3, 6.16, 8.6], [0.29, 7.76, 2.82], [1.39, 2.64, 6.77], [4.39, 5.82, 11.22], [0.45, 10.11, 7.6], [5.71, 0.79, 6.12], [11.24, 12.79, 14.31], [9.06, 3.68, 0.05], [10.79, 9.69, 12.59]], "Te": [[10.03, 12.34, 3.9], [12.74, 7.19, 1.51], [6.68, 9.47, 2.76], [7.43, 11.87, 13.65], [11.0, 6.41, 12.94], [5.41, 9.29, 10.56], [13.07, 6.8, 6.06], [7.86, 8.47, 9.46], [14.31, 3.94, 3.73], [7.15, 11.29, 6.67], [3.18, 1.72, 8.36], [4.27, 10.1, 8.01], [11.1, 9.32, 2.08], [11.51, 2.58, 6.61]]}}, "density": {"method": "The volume that VASP's r²SCAN+rVV10 gave after the learned potential's quench.", "known_error": "It was about 4% under the measured density in 32 chalcogenide glasses and films.", "g_per_cm3": 4.51}, "thermal_conductivity": {"method": "Calculated by the harmonic theory of Allen and Feldman, in r²SCAN+rVV10 without spin, by our plane-wave PAW DFT code. That relaxed the cell's atoms again at its volume, to 0.003 eV/Å, and found its force constants by perturbation theory, at 300 eV and Γ. They were interpolated to 4×4×4 wavevectors, with the long-ranged forces of the Born charges. A mode's diffusivity sums its couplings to the others by the heat flux, and we gave that sum's delta function a Gaussian's standard deviation of 0.38 meV, which is four spacings of the lower half of the modes. The modes have Bose–Einstein statistics, and the structure is frozen at every temperature. Anharmonicity, the long free paths of sound waves, any electrons' heat and a film's interfaces are left out.", "known_error": "It usually reads low, and it failed its check on changes. For about 35 chalcogenide glasses and films at room temperature, it gave a median of about 0.75 of the measured value, and 0.6 to 1.15 for eight in ten. Most bulk selenides read about 0.7, as did Ge₂Sb₂Te₅, the best-measured film, while one laboratory's films and two Te-rich glasses mostly read high. It followed the changes among bulk Ge–Ga–Se glasses, but among like tellurides it did worse than assuming none. Other temperatures are unchecked, and many such glasses soften or crystallise below 600 K.", "at_300_k_w_per_m_k": 0.154, "along_x_y_and_z_at_300_k_w_per_m_k": [0.167, 0.17, 0.126], "by_temperature_w_per_m_k": {"100 K": 0.137, "150 K": 0.147, "200 K": 0.151, "250 K": 0.153, "300 K": 0.154, "400 K": 0.156, "500 K": 0.156, "600 K": 0.157}}, "dielectric_response": {"method": "Perturbation theory in r²SCAN+rVV10 by our DFT code, on one shifted k-point, with the ions' part from the harmonic modes at Γ. One soft mode can dominate that part in a cell.", "known_error": "These weren't checked against measurements, and defect levels in a quenched cell's gap can inflate them. In 99 chalcogenide cells the electronic constant was a median 6% above that of a method in VASP, and the static one 9%.", "electronic_dielectric_constant": 7.4, "static_dielectric_constant": 11.0, "mean_born_charges_e": {"Ge": 2.31, "Se": -1.39, "Te": -0.2}}, "run_times": ["r²SCAN+rVV10 relaxation, perturbation theory with a field and Allen–Feldman sums in our DFT code (100 atoms): 1,125 s on 16 vCPUs (AMD EPYC)."]}